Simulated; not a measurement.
{"material": "amorphous SiO₂/largely crystalline HfO₂ with an oxide layer of 75% Ac and 25% Ce", "family": "dipole layers between amorphous silica and largely crystalline hafnia", "design": {"dopant": "Ac", "codopant": "Ce", "share": 25}, "added_cations_1e14_per_cm2": {"Ac": 5.44, "Ce": 1.81}, "method": "Learned potentials made this structure. NEP89 quenched the two films, and PET-MAD relaxed them, and then, with every mass set to 25 u, melted the middle of the stack at 5000 K, held it at 3200 K for 4.5 ps, cooled it to 1400 K in 9 ps and then to 100 K, and relaxed it. r²SCAN at 500 eV (PAW, Γ point, dipole correction) then relaxed it for up to 12 steps, towards 0.12 eV/Å. Atoms tagged 0 stayed where the potentials put them, and those tagged 2 moved as one body. The undoped stacks' and crystalline oxides' values were calculated beforehand in the DFT code, with the same PAW files. A threshold shift is the vacuum step of a blank, which is the same stack with a layer of HfO₂, less this stack's.", "check_against_measurements": "This method missed its check: for six elements, differences between mean shifts were 0.32 V off, where 0.25 was allowed and predicting no change gives 0.44. That supports a large change's direction, and not its size. The other quantities are unchecked. No measured shift was compared for Ac. No measured shift was compared for Ce.", "limits": "There is no silicon channel, gate metal or fixed charge, and the layer was put at the interface by hand. The potentials have no explicit long-range electrostatics. PET-MAD's energies favour large dipoles more than r²SCAN's do, so it probably exaggerates differences between layers. The slab's free faces can set its gap. The melt's height is fixed by an assumed volume for each oxide, which the added thickness mostly repeats.", "note": "This is one small glass. Its step scatters from glass to glass by 0.6 to 1.2 V, depending on the layer, so only the mean of many is a prediction. A state's shares are as the DFT code divides it among the atoms, and another division would give other shares.", "zero_of_the_shifts": "The blank only adds HfO₂ to HfO₂, which should shift nothing, yet its vacuum step lies 0.26 ± 0.05 V from that of the stack with no layer, for an unknown cause. So the zero of these shifts is unsure by about that much, and those from the blank were mostly more negative than the measured ones.", "threshold_shift_of_all_cells_V": {"mean": -0.518, "standard_error": 0.067, "cells": 126, "mean_from_the_stack_with_no_layer": -0.249}, "r2SCAN": {"vacuum_step_hafnia_less_silica_eV": -1.645, "slab_gap_eV": 1.655, "highest_filled_state_shares": {"Si": 0.03, "O": 0.94, "Hf": 0.0, "Ac": 0.02, "Ce": 0.0}, "lowest_empty_state_shares": {"Si": 0.0, "O": 0.03, "Hf": 0.0, "Ac": 0.0, "Ce": 0.96}, "threshold_shift_V": -0.196, "largest_force_left_eV_per_angstrom": 0.293, "dopants": {"Ac": {"effective_coordination_number": 6.36, "oxygen_bond_angstrom": 2.568, "share_of_its_oxygens_on_Si": 0.45, "share_of_its_oxygens_on_Hf": 0.61}, "Ce": {"effective_coordination_number": 5.26, "oxygen_bond_angstrom": 2.224, "share_of_its_oxygens_on_Si": 0.3, "share_of_its_oxygens_on_Hf": 0.6}}, "Si_O_Si_bridges": 42, "oxygens_on_one_Si": 12, "O_O_bonds": 0}, "structure_from_the_learned_potentials": {"cell_angstrom": [10.5, 10.5, 30.0], "elements": "Si O O O O Si Si O O O Si O Si O O Si Si O Si Si O O O O O O O Si O O Si O O O O O O O Si O Si Si O O Si O Si O O O O Si O O O O Si O O O Si O O Si O O Si O O Si Si Si O O O O Hf O O Hf Hf O O O O O Hf O O O O O Hf O O O Hf O O O O O O Hf O O Hf Hf Hf O O O O O Hf O O Hf Hf Hf O O Hf O O Hf O O O O Hf Hf O O Hf O Hf O Hf Hf O Hf Hf O O Ac Ac O Ce O O O O Ce O Ac Ac O Ac O O O Ac O O", "tags": "111110100100100011010101010011010011110010011010100100100001111001011011112111211211121112121122212211112122121221111112222221212122112222122222111111111111111111111", "positions_angstrom": [[5.641, 2.818, 11.825], [5.961, 6.358, 11.852], [1.402, 7.821, 11.227], [7.369, 9.194, 12.438], [9.279, 2.152, 11.126], [1.683, 9.349, 5.996], [9.094, 6.988, 9.629], [3.358, 4.165, 8.591], [4.925, 0.256, 5.753], [8.332, 8.263, 10.181], [9.61, 0.079, 6.18], [5.833, 0.377, 8.22], [3.383, 1.12, 11.368], [0.012, 7.313, 8.872], [5.95, 8.423, 5.424], [5.747, 9.278, 8.49], [8.075, 1.885, 10.104], [2.342, 1.911, 12.336], [7.364, 8.308, 6.268], [3.162, 10.496, 15.436], [2.105, 6.207, 7.839], [0.275, 2.38, 13.887], [8.967, 1.576, 6.002], [2.575, 1.519, 15.024], [4.511, 8.769, 7.544], [5.822, 9.031, 10.087], [7.072, 8.589, 7.851], [4.584, 9.181, 5.95], [7.762, 0.29, 10.424], [2.928, 10.06, 11.426], [1.116, 0.447, 8.301], [4.875, 1.376, 11.927], [8.209, 4.13, 6.692], [3.106, 8.949, 5.272], [4.721, 0.252, 15.696], [0.929, 5.634, 12.705], [9.024, 1.035, 19.186], [4.034, 7.6, 17.131], [8.014, 2.541, 6.924], [8.266, 6.064, 8.592], [7.268, 9.297, 10.831], [0.682, 6.831, 7.467], [0.907, 7.991, 6.389], [0.359, 9.84, 12.36], [4.588, 5.679, 11.45], [1.533, 2.036, 8.286], [1.885, 2.358, 13.804], [8.243, 2.182, 8.496], [1.455, 5.289, 10.198], [2.145, 10.183, 7.308], [6.48, 2.259, 6.516], [1.409, 9.486, 11.169], [10.131, 0.107, 7.737], [10.202, 5.732, 6.811], [4.664, 4.041, 11.41], [7.892, 6.78, 6.099], [8.597, 5.654, 7.043], [3.987, 2.076, 7.326], [8.492, 9.428, 5.86], [9.636, 6.273, 11.007], [0.745, 6.312, 11.225], [3.869, 6.186, 10.057], [6.782, 2.718, 10.691], [5.31, 1.259, 6.957], [0.48, 10.253, 5.302], [3.417, 1.792, 9.901], [3.064, 2.584, 8.524], [1.056, 10.217, 9.763], [3.548, 5.988, 12.706], [2.675, 5.5, 9.159], [2.34, 5.484, 13.61], [6.566, 3.911, 14.663], [2.681, 9.402, 14.37], [6.894, 2.614, 20.697], [1.995, 9.376, 22.914], [8.692, 4.995, 16.709], [8.041, 3.428, 17.599], [7.717, 10.446, 16.118], [8.993, 9.376, 22.912], [5.068, 5.854, 17.17], [1.539, 8.198, 20.932], [3.745, 9.05, 24.726], [2.198, 7.032, 19.509], [10.175, 7.926, 20.711], [0.22, 10.359, 21.109], [1.99, 1.403, 22.712], [9.042, 6.085, 20.488], [6.1, 4.008, 18.168], [4.044, 5.264, 21.062], [5.494, 4.124, 22.912], [8.929, 9.215, 18.238], [8.995, 4.128, 22.916], [5.815, 7.43, 20.666], [4.336, 2.719, 20.119], [3.744, 1.357, 24.666], [0.243, 6.609, 24.677], [3.746, 10.488, 23.196], [5.482, 5.008, 15.247], [7.244, 6.608, 24.672], [1.995, 4.127, 22.911], [0.721, 7.936, 16.769], [5.69, 1.009, 18.506], [3.648, 0.289, 21.125], [5.508, 0.952, 20.472], [0.247, 3.798, 24.726], [7.343, 0.01, 21.086], [5.494, 7.903, 24.302], [0.243, 10.49, 23.197], [2.309, 8.323, 17.855], [7.243, 3.798, 24.728], [1.917, 9.564, 19.474], [0.243, 9.051, 24.725], [8.992, 1.404, 22.716], [5.596, 6.277, 19.107], [5.669, 4.209, 20.202], [3.511, 4.73, 17.659], [6.752, 7.234, 16.425], [9.013, 2.351, 20.658], [8.932, 9.568, 20.227], [8.993, 7.904, 24.303], [8.995, 6.655, 22.718], [3.745, 6.607, 24.674], [5.493, 2.652, 24.302], [5.492, 1.403, 22.716], [0.244, 1.357, 24.669], [1.867, 1.032, 20.368], [7.242, 9.049, 24.727], [9.746, 6.362, 18.673], [5.492, 6.651, 22.719], [7.724, 7.844, 20.346], [8.994, 2.652, 24.302], [1.993, 7.905, 24.306], [0.241, 5.33, 21.154], [7.146, 5.421, 21.121], [0.244, 5.242, 23.203], [5.495, 9.374, 22.91], [3.745, 5.241, 23.201], [7.245, 1.356, 24.673], [9.37, 0.337, 16.908], [7.244, 5.24, 23.2], [1.993, 6.655, 22.721], [1.994, 2.652, 24.298], [7.245, 10.49, 23.199], [3.744, 3.798, 24.726], [2.218, 2.026, 18.728], [7.031, 7.112, 13.791], [2.066, 4.464, 19.787], [6.926, 2.915, 15.866], [0.796, 8.385, 14.512], [0.511, 2.552, 20.737], [9.47, 2.326, 16.701], [7.835, 4.762, 14.044], [5.264, 9.1, 19.876], [8.971, 7.247, 17.053], [6.136, 3.014, 13.36], [4.15, 2.391, 17.289], [9.085, 0.766, 13.028], [2.589, 10.124, 16.922], [5.906, 9.442, 17.349], [10.276, 10.17, 15.229], [2.352, 3.917, 14.084], [8.828, 3.985, 19.47], [10.045, 4.533, 14.829], [9.418, 7.107, 14.727], [1.919, 6.348, 14.875]]}, "structure_after_r2SCAN": {"cell_angstrom": [10.5, 10.5, 30.0], "elements": "Si O O O O Si Si O O O Si O Si O O Si Si O Si Si O O O O O O O Si O O Si O O O O O O O Si O Si Si O O Si O Si O O O O Si O O O O Si O O O Si O O Si O O Si O O Si Si Si O O O O Hf O O Hf Hf O O O O O Hf O O O O O Hf O O O Hf O O O O O O Hf O O Hf Hf Hf O O O O O Hf O O Hf Hf Hf O O Hf O O Hf O O O O Hf Hf O O Hf O Hf O Hf Hf O Hf Hf O O Ac Ac O Ce O O O O Ce O Ac Ac O Ac O O O Ac O O", "tags": "111110100100100011010101010011010011110010011010100100100001111001011011112111211211121112121122212211112122121221111112222221212122112222122222111111111111111111111", "positions_angstrom": [[5.712, 2.932, 11.826], [6.126, 6.397, 11.595], [1.515, 7.875, 11.071], [7.444, 9.318, 12.379], [9.343, 2.185, 11.069], [1.683, 9.349, 5.996], [9.088, 7.009, 9.625], [3.358, 4.165, 8.591], [4.925, 0.256, 5.753], [8.364, 8.321, 10.141], [9.61, 0.079, 6.18], [5.833, 0.377, 8.22], [3.487, 1.173, 11.339], [0.012, 7.313, 8.872], [5.95, 8.423, 5.424], [5.747, 9.278, 8.49], [8.111, 1.937, 10.097], [2.4, 1.99, 12.223], [7.364, 8.308, 6.268], [3.555, 10.922, 15.254], [2.105, 6.207, 7.839], [0.385, 2.602, 13.762], [8.967, 1.576, 6.002], [2.697, 1.792, 14.895], [4.511, 8.769, 7.544], [5.844, 9.06, 10.087], [7.072, 8.589, 7.851], [4.584, 9.181, 5.95], [7.767, 0.349, 10.331], [3.048, 10.103, 11.378], [1.116, 0.447, 8.301], [4.946, 1.488, 11.954], [8.209, 4.13, 6.692], [3.106, 8.949, 5.272], [5.104, 0.823, 15.199], [1.08, 5.851, 12.668], [9.242, 1.748, 18.766], [4.381, 8.104, 16.891], [8.014, 2.541, 6.924], [8.266, 6.064, 8.592], [7.307, 9.379, 10.778], [0.682, 6.831, 7.467], [0.907, 7.991, 6.389], [0.547, 9.839, 12.373], [4.701, 5.762, 11.33], [1.533, 2.036, 8.286], [1.98, 2.566, 13.653], [8.243, 2.182, 8.496], [1.456, 5.299, 10.192], [2.145, 10.183, 7.308], [6.48, 2.259, 6.516], [1.532, 9.524, 11.124], [10.131, 0.107, 7.737], [10.202, 5.732, 6.811], [4.703, 4.119, 11.376], [7.892, 6.78, 6.099], [8.597, 5.654, 7.043], [3.987, 2.076, 7.326], [8.492, 9.428, 5.86], [9.674, 6.351, 11.018], [0.796, 6.406, 11.168], [3.892, 6.225, 9.974], [6.837, 2.791, 10.686], [5.31, 1.259, 6.957], [0.48, 10.253, 5.302], [3.51, 1.78, 9.854], [3.064, 2.584, 8.524], [1.087, 10.257, 9.762], [3.735, 6.194, 12.608], [2.675, 5.5, 9.159], [2.524, 5.693, 13.504], [6.805, 4.147, 14.557], [3.05, 9.648, 14.417], [7.24, 3.254, 20.365], [2.318, 10.08, 22.642], [8.854, 5.466, 16.637], [8.298, 3.851, 17.547], [8.111, 11.086, 15.533], [9.316, 10.08, 22.64], [5.401, 6.363, 16.925], [1.808, 8.456, 20.651], [4.068, 9.754, 24.455], [2.553, 7.508, 19.169], [10.431, 8.669, 20.379], [0.278, 11.26, 20.784], [2.314, 2.107, 22.44], [9.352, 6.74, 20.226], [6.41, 4.625, 17.959], [4.368, 5.96, 20.814], [5.817, 4.828, 22.641], [9.038, 9.84, 17.854], [9.318, 4.832, 22.644], [6.109, 8.049, 20.362], [4.664, 3.368, 19.803], [4.067, 2.061, 24.395], [0.566, 7.313, 24.405], [4.069, 11.193, 22.924], [5.793, 5.372, 15.04], [7.567, 7.312, 24.4], [2.318, 4.832, 22.639], [1.156, 8.476, 16.622], [6.088, 1.6, 18.208], [3.995, 0.973, 20.859], [5.841, 1.616, 20.155], [0.57, 4.502, 24.454], [7.673, 0.686, 20.809], [5.817, 8.608, 24.031], [0.566, 11.195, 22.925], [2.732, 8.909, 17.673], [7.566, 4.502, 24.456], [2.193, 10.04, 19.407], [0.566, 9.756, 24.454], [9.315, 2.108, 22.444], [5.934, 6.866, 18.841], [5.985, 4.856, 19.959], [3.829, 5.254, 17.394], [7.052, 7.724, 16.136], [9.419, 2.889, 20.406], [9.177, 10.218, 19.857], [9.316, 8.608, 24.031], [9.318, 7.359, 22.446], [4.068, 7.312, 24.403], [5.816, 3.356, 24.03], [5.815, 2.107, 22.444], [0.567, 2.062, 24.397], [2.163, 1.559, 20.12], [7.565, 9.753, 24.455], [10.048, 6.98, 18.418], [5.815, 7.355, 22.447], [8.022, 8.469, 20.045], [9.317, 3.357, 24.03], [2.316, 8.609, 24.034], [0.686, 6.24, 20.882], [7.467, 6.08, 20.868], [0.568, 5.947, 22.931], [5.818, 10.078, 22.638], [4.068, 5.946, 22.929], [7.568, 2.061, 24.401], [9.645, 0.897, 16.578], [7.568, 5.944, 22.929], [2.316, 7.359, 22.45], [2.317, 3.357, 24.026], [7.568, 11.195, 22.927], [4.067, 4.503, 24.454], [2.52, 2.507, 18.49], [7.233, 7.169, 13.545], [2.408, 4.969, 19.48], [7.079, 3.267, 15.868], [1.155, 8.653, 14.396], [0.879, 3.245, 20.462], [9.753, 2.914, 16.424], [8.12, 4.862, 13.902], [5.559, 9.697, 19.55], [9.21, 7.724, 16.766], [6.241, 3.212, 13.337], [4.487, 2.93, 16.989], [9.171, 0.843, 13.033], [3.337, 10.698, 16.881], [6.217, 10.032, 16.934], [10.669, 10.488, 15.137], [2.528, 4.108, 13.904], [9.215, 4.612, 19.32], [10.315, 4.756, 14.829], [9.704, 7.474, 14.621], [2.162, 6.56, 14.787]]}, "run_times": ["melt and quench of 2 cells with the learned potential PET-MAD, 64 runs (165 atoms): 2,107 to 7,137 s each on 4 vCPUs (AMD EPYC, Intel Xeon).", "r²SCAN relaxation, 128 runs (165 atoms): 450 to 18,720 s each on 16 vCPUs (AMD EPYC, Intel Xeon).", "HSE06 single point, 4 runs (165 atoms): 809 to 3,202 s each on 16 vCPUs (AMD EPYC, Intel Xeon)."]}